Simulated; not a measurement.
{"formula": "CsBr", "space_group": "Pm-3m", "property": "sound speeds, the Debye temperature, and rough estimates of the thermal conductivity", "method": {"name": "Christoffel's equation for sound, starting from the crystal as relaxed in rev-vdW-DF2", "program": "VASP 6.6.1", "run_in": "rev-vdW-DF2", "by_quantity": ["Debye temperature, longitudinal speed of sound, transverse speed of sound: rev-vdW-DF2, from the elastic constants"], "in_general": "The elastic constants, from strained cells in the ground state's own method, give the speeds and the Debye temperature. Cahill's model gives the conductivity of a glass, and Slack's formula a rough one for the crystal, with no scattering calculated and the anharmonicity guessed from Poisson's ratio. In our test on 51 measured crystals, with r²SCAN's elastic constants, Slack's was typically off by a factor of 2.6, either way. The ground state's own program gives the stresses. Our own scripts fit the elastic constants to them, and apply the published formulas."}, "structure": {"cell": {"a": 4.272}, "sites": [["Cs", "1a", 0, 0, 0], ["Br", "1b", 0.5, 0.5, 0.5]], "relaxed_in": "rev-vdW-DF2", "starting_structure": "a measured one from the Crystallography Open Database"}, "values": {"longitudinal_sound_speed_of_a_polycrystal_in_km/s": 2.58, "shear_sound_speed_of_a_polycrystal_in_km/s": 1.5, "Debye_mean_of_the_sound_speeds_in_km/s": 1.67, "highest_sound_speed_in_any_direction_in_km/s": 2.64, "lowest_sound_speed_in_any_direction_in_km/s": 1.45, "acoustic_impedance_of_a_polycrystal_in_MRayl": 11.7, "Debye_temperature_from_the_elastic_constants_in_K": 146, "least_lattice_thermal_conductivity_at_300_K_by_Cahill's_model_in_W/(m_K)": 0.27, "lattice_thermal_conductivity_at_300_K_by_Slack's_formula_in_W/(m_K)": 3.6}, "notes_on_the_results": {"notes": ["Sound, from the elastic constants by VASP's rev-vdW-DF2: in a polycrystal 2.58 km/s lengthwise and 1.50 in shear, from a bulk modulus of 16.4 GPa, a shear modulus of 10.3 GPa and a density of 4.53 g/cm³. Its acoustic impedance is 11.7 MRayl.", "The three waves' speeds in km/s are 2.64, 1.45 and 1.45 along a. Over all directions they range from 1.45 to 2.64.", "Debye temperature: 146 K, from a mean speed of 1.67 km/s, which is over the single crystal's directions and weights the slowest waves most.", "Cahill's model gives 0.27 W/(m K) at 300 K for the conductivity that its lattice would have as a glass, which is roughly the least that it could have.", "Slack's formula gives 3.6 W/(m K) at 300 K, for 2 atoms in the primitive cell and a Grüneisen parameter of 1.46, which is only guessed from Poisson's ratio, 0.24. No scattering of phonons was calculated."]}, "run_times": {"this_calculation": ["The learned potential PET-OMat, finite-difference Hessian to precondition DFT's relaxation, 2 runs (2 atoms): 1 s each on 4 vCPUs (AMD EPYC).", "VASP, rev-vdW-DF2 relaxation in a fixed cell for the elastic constants, 2 runs (2 atoms, 256 k-points, 1 step): 19 to 30 s each on 16 vCPUs.", "Together these used 13 vCPU-minutes."]}}